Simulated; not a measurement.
{"material": "amorphous SiO₂/largely crystalline HfO₂ with an oxide layer of 75% P and 25% Li", "family": "dipole layers between amorphous silica and largely crystalline hafnia", "design": {"dopant": "Li", "codopant": "P", "share": 75}, "added_cations_1e14_per_cm2": {"Li": 1.81, "P": 5.44}, "method": "Learned potentials made this structure. NEP89 quenched the two films, and PET-MAD relaxed them, and then, with every mass set to 25 u, melted the middle of the stack at 5000 K, held it at 3200 K for 4.5 ps, cooled it to 1400 K in 9 ps and then to 100 K, and relaxed it. r²SCAN at 500 eV (PAW, Γ point, dipole correction) then relaxed it for up to 12 steps, towards 0.12 eV/Å. Atoms tagged 0 stayed where the potentials put them, and those tagged 2 moved as one body. The undoped stacks' and crystalline oxides' values were calculated beforehand in the DFT code, with the same PAW files. A threshold shift is the vacuum step of a blank, which is the same stack with a layer of HfO₂, less this stack's. In trials with P alone, no chain of bonds joined the silica to the hafnia in 3 of 16 cells. The shift of such a cell is that of two separate faces with the oxide between them, and not of a bonded gate stack.", "check_against_measurements": "This method missed its check: for six elements, differences between mean shifts were 0.32 V off, where 0.25 was allowed and predicting no change gives 0.44. That supports a large change's direction, and not its size. The other quantities are unchecked. No measured shift was compared for Li. No measured shift was compared for P.", "limits": "There is no silicon channel, gate metal or fixed charge, and the layer was put at the interface by hand. The potentials have no explicit long-range electrostatics. PET-MAD's energies favour large dipoles more than r²SCAN's do, so it probably exaggerates differences between layers. The slab's free faces can set its gap. The melt's height is fixed by an assumed volume for each oxide, which the added thickness mostly repeats.", "note": "This is one small glass. Its step scatters from glass to glass by 0.6 to 1.2 V, depending on the layer, so only the mean of many is a prediction. A state's shares are as the DFT code divides it among the atoms, and another division would give other shares.", "zero_of_the_shifts": "The blank only adds HfO₂ to HfO₂, which should shift nothing, yet its vacuum step lies 0.26 ± 0.05 V from that of the stack with no layer, for an unknown cause. So the zero of these shifts is unsure by about that much, and those from the blank were mostly more negative than the measured ones.", "threshold_shift_of_all_cells_V": {"mean": -0.681, "standard_error": 0.123, "cells": 127, "mean_from_the_stack_with_no_layer": -0.417}, "r2SCAN": {"vacuum_step_hafnia_less_silica_eV": -1.04, "slab_gap_eV": 4.291, "highest_filled_state_shares": {"Si": 0.0, "O": 0.96, "Hf": 0.04, "Li": 0.0, "P": 0.0}, "lowest_empty_state_shares": {"Si": 0.0, "O": 0.4, "Hf": 0.6, "Li": 0.0, "P": 0.0}, "threshold_shift_V": -1.361, "largest_force_left_eV_per_angstrom": 0.091, "dopants": {"Li": {"effective_coordination_number": 2.53, "oxygen_bond_angstrom": 1.923, "share_of_its_oxygens_on_Si": 0.0, "share_of_its_oxygens_on_Hf": 0.8}, "P": {"effective_coordination_number": 3.91, "oxygen_bond_angstrom": 1.533, "share_of_its_oxygens_on_Si": 0.22, "share_of_its_oxygens_on_Hf": 0.65}}, "Si_O_Si_bridges": 45, "oxygens_on_one_Si": 6, "O_O_bonds": 0}, "structure_from_the_learned_potentials": {"cell_angstrom": [10.5, 10.5, 30.0], "elements": "Si O O O O O Si Si Si O O Si O O O O Si O Si O O Si Si O O O Si O O Si O O Si Si O Si O Si O O Si Si Si O O O O O Si O O O O O O O O O Si O O O Si O Si O Si O O O Si O Hf Hf Hf O O O O O O O O O O O O Hf Hf Hf O O Hf Hf Hf O Hf Hf O Hf Hf O O O O O Hf O O O Hf Hf O Hf O O O Hf O Hf O O O O O O O O Hf O O O O O O Hf Hf Hf O Hf O O O O O O Li O O P P O O P O P O O O P P O O O Li O O O", "tags": "111000101110100101011000000101000111100011001001010100101011011010010101222211222112211111121122212121211122111121112212211112222212212122211122111111111111111111111111", "positions_angstrom": [[10.359, 7.368, 11.908], [9.334, 5.001, 9.859], [4.831, 9.96, 10.284], [1.648, 9.165, 5.759], [3.771, 7.743, 5.381], [7.476, 1.032, 6.022], [10.392, 2.551, 12.767], [8.667, 5.42, 8.435], [0.562, 6.496, 14.833], [0.516, 3.163, 14.131], [6.693, 4.062, 10.81], [5.131, 8.196, 6.168], [0.536, 1.068, 12.598], [7.151, 5.95, 8.315], [3.136, 3.356, 7.324], [6.165, 7.178, 10.619], [9.757, 3.975, 6.413], [0.38, 8.887, 12.064], [4.71, 3.02, 7.296], [4.697, 3.085, 11.54], [1.569, 4.355, 9.497], [0.182, 9.459, 6.375], [2.316, 7.725, 6.077], [6.136, 0.165, 8.044], [9.752, 8.157, 6.038], [8.655, 4.036, 7.601], [6.038, 0.501, 6.485], [2.463, 10.072, 11.268], [9.465, 2.635, 5.608], [0.328, 4.803, 10.472], [4.958, 1.707, 6.358], [1.26, 6.576, 5.658], [10.224, 6.617, 6.223], [3.686, 9.049, 10.961], [7.645, 7.458, 15.817], [5.766, 2.783, 10.299], [10.389, 6.79, 13.402], [5.891, 5.716, 7.326], [1.317, 1.88, 8.626], [0.708, 3.971, 7.13], [6.234, 10.462, 9.654], [5.744, 4.196, 12.182], [0.189, 0.71, 8.785], [9.818, 6.382, 7.794], [6.807, 8.125, 12.675], [0.458, 9.828, 7.951], [9.933, 0.17, 5.659], [6.568, 1.383, 10.372], [9.016, 1.282, 6.376], [2.817, 9.979, 17.488], [6.062, 6.858, 6.152], [0.016, 0.293, 10.302], [9.345, 1.273, 7.996], [4.539, 5.926, 8.218], [3.374, 7.8, 9.968], [2.402, 7.455, 7.688], [8.903, 7.492, 11.191], [9.585, 5.311, 5.485], [0.891, 10.335, 11.587], [5.268, 5.694, 12.602], [4.741, 8.423, 7.739], [4.207, 8.218, 12.279], [7.43, 8.125, 11.118], [5.104, 2.772, 8.841], [5.499, 7.236, 12.143], [5.697, 9.625, 5.662], [1.774, 3.389, 8.195], [0.722, 6.27, 11.072], [5.662, 4.224, 6.727], [8.252, 3.853, 15.224], [3.788, 7.325, 8.494], [7.413, 9.452, 10.182], [4.407, 4.504, 24.179], [7.907, 9.756, 24.197], [6.157, 1.84, 23.082], [7.907, 0.724, 22.805], [9.73, 6.046, 15.661], [5.673, 9.718, 20.447], [6.159, 8.462, 24.566], [4.408, 3.251, 22.594], [7.911, 8.506, 22.612], [5.475, 6.162, 16.755], [0.161, 9.93, 18.837], [6.155, 5.651, 24.612], [6.154, 0.405, 24.618], [4.477, 8.936, 15.95], [2.716, 1.916, 20.926], [6.079, 8.187, 16.905], [5.966, 1.386, 16.787], [4.406, 8.198, 20.521], [6.224, 3.291, 16.914], [4.407, 0.724, 22.797], [8.017, 3.815, 17.46], [1.983, 5.93, 19.129], [4.406, 9.758, 24.194], [0.907, 0.725, 22.798], [0.907, 4.505, 24.184], [4.407, 0.826, 20.263], [4.409, 8.503, 22.611], [0.957, 9.208, 16.859], [7.906, 4.504, 24.183], [6.219, 7.21, 20.999], [2.657, 0.408, 24.615], [9.596, 8.001, 17.261], [9.891, 10.362, 16.324], [2.973, 9.701, 20.375], [2.659, 7.094, 23.091], [9.654, 3.212, 24.558], [1.018, 4.753, 20.308], [9.949, 3.132, 17.025], [8.67, 10.072, 17.911], [0.986, 8.805, 20.254], [9.66, 8.464, 24.568], [7.72, 8.569, 20.505], [9.648, 7.855, 20.763], [7.005, 10.05, 16.571], [7.908, 5.979, 22.799], [9.656, 1.842, 23.086], [2.603, 7.115, 20.839], [9.658, 7.095, 23.092], [2.659, 5.652, 24.612], [9.785, 1.938, 20.952], [8.209, 3.728, 19.462], [1.397, 7.742, 18.605], [8.321, 10.385, 19.98], [2.658, 3.212, 24.55], [0.902, 3.252, 22.6], [9.658, 0.407, 24.619], [2.657, 1.841, 23.081], [7.906, 3.252, 22.597], [8.781, 2.469, 13.123], [9.657, 5.652, 24.612], [0.909, 5.977, 22.798], [1.251, 7.664, 15.619], [0.907, 8.502, 22.61], [7.914, 1.908, 20.146], [0.907, 9.759, 24.193], [6.158, 7.094, 23.091], [6.156, 3.21, 24.551], [1.009, 2.84, 20.492], [6.085, 1.853, 20.951], [8.335, 5.828, 17.612], [4.408, 5.977, 22.794], [2.657, 8.464, 24.564], [4.948, 1.154, 18.468], [1.006, 4.998, 17.588], [7.197, 5.059, 20.444], [2.203, 10.01, 15.201], [7.363, 8.427, 18.507], [1.883, 3.726, 14.636], [5.042, 5.873, 18.191], [6.055, 5.205, 19.041], [7.89, 1.534, 18.063], [3.443, 10.114, 16.069], [1.627, 5.261, 14.735], [0.87, 3.499, 17.335], [7.217, 1.583, 14.852], [1.392, 2.648, 18.488], [0.169, 3.591, 11.569], [8.822, 6.858, 16.608], [7.708, 2.887, 14.227], [6.537, 3.556, 13.45], [4.261, 0.888, 15.818], [3.671, 5.193, 18.362], [8.365, 0.042, 15.109], [4.762, 7.42, 18.624], [3.087, 3.358, 13.918], [1.861, 3.174, 16.14]]}, "structure_after_r2SCAN": {"cell_angstrom": [10.5, 10.5, 30.0], "elements": "Si O O O O O Si Si Si O O Si O O O O Si O Si O O Si Si O O O Si O O Si O O Si Si O Si O Si O O Si Si Si O O O O O Si O O O O O O O O O Si O O O Si O Si O Si O O O Si O Hf Hf Hf O O O O O O O O O O O O Hf Hf Hf O O Hf Hf Hf O Hf Hf O Hf Hf O O O O O Hf O O O Hf Hf O Hf O O O Hf O Hf O O O O O O O O Hf O O O O O O Hf Hf Hf O Hf O O O O O O Li O O P P O O P O P O O O P P O O O Li O O O", "tags": "111000101110100101011000000101000111100011001001010100101011011010010101222211222112211111121122212121211122111121112212211112222212212122211122111111111111111111111111", "positions_angstrom": [[10.382, 7.385, 11.904], [9.357, 4.998, 9.853], [4.878, 9.954, 10.289], [1.648, 9.165, 5.759], [3.771, 7.743, 5.381], [7.476, 1.032, 6.022], [10.516, 2.576, 12.818], [8.667, 5.42, 8.435], [0.536, 6.621, 14.85], [0.726, 3.182, 14.136], [6.735, 4.079, 10.759], [5.131, 8.196, 6.168], [0.629, 1.086, 12.598], [7.151, 5.95, 8.315], [3.136, 3.356, 7.324], [6.22, 7.207, 10.583], [9.757, 3.975, 6.413], [0.428, 8.897, 12.052], [4.71, 3.02, 7.296], [4.771, 3.102, 11.571], [1.582, 4.354, 9.497], [0.182, 9.459, 6.375], [2.316, 7.725, 6.077], [6.136, 0.165, 8.044], [9.752, 8.157, 6.038], [8.655, 4.036, 7.601], [6.038, 0.501, 6.485], [2.515, 10.072, 11.266], [9.465, 2.635, 5.608], [0.346, 4.803, 10.484], [4.958, 1.707, 6.358], [1.26, 6.576, 5.658], [10.224, 6.617, 6.223], [3.735, 9.044, 10.966], [7.698, 7.629, 15.931], [5.792, 2.798, 10.292], [10.339, 6.844, 13.412], [5.891, 5.716, 7.326], [1.317, 1.88, 8.626], [0.708, 3.971, 7.13], [6.266, 10.478, 9.65], [5.846, 4.209, 12.172], [0.189, 0.71, 8.785], [9.818, 6.382, 7.794], [6.879, 8.159, 12.632], [0.458, 9.828, 7.951], [9.933, 0.17, 5.659], [6.595, 1.401, 10.36], [9.016, 1.282, 6.376], [2.818, 10.163, 17.613], [6.062, 6.858, 6.152], [0.057, 0.298, 10.308], [9.345, 1.273, 7.996], [4.539, 5.926, 8.218], [3.394, 7.807, 9.969], [2.402, 7.455, 7.688], [8.956, 7.522, 11.131], [9.585, 5.311, 5.485], [0.946, 10.347, 11.589], [5.384, 5.711, 12.586], [4.741, 8.423, 7.739], [4.27, 8.201, 12.266], [7.485, 8.154, 11.075], [5.104, 2.772, 8.841], [5.58, 7.25, 12.118], [5.697, 9.625, 5.662], [1.774, 3.389, 8.195], [0.744, 6.262, 11.099], [5.662, 4.224, 6.727], [8.326, 3.939, 15.258], [3.788, 7.325, 8.494], [7.468, 9.48, 10.143], [4.497, 4.604, 24.296], [7.997, 9.856, 24.314], [6.247, 1.939, 23.199], [7.997, 0.824, 22.922], [9.735, 6.172, 15.722], [5.748, 9.826, 20.583], [6.249, 8.562, 24.683], [4.498, 3.351, 22.711], [8.001, 8.605, 22.729], [5.546, 6.317, 16.826], [0.21, 10.043, 18.936], [6.245, 5.751, 24.729], [6.244, 0.505, 24.735], [4.524, 9.113, 16.127], [2.801, 2.033, 21.034], [6.137, 8.344, 17.046], [6.022, 1.518, 16.891], [4.493, 8.302, 20.647], [6.309, 3.418, 16.978], [4.497, 0.823, 22.914], [8.098, 3.921, 17.54], [2.057, 6.066, 19.21], [4.497, 9.858, 24.311], [0.997, 0.825, 22.915], [0.997, 4.605, 24.302], [4.496, 0.939, 20.39], [4.5, 8.603, 22.728], [0.996, 9.321, 16.917], [7.996, 4.603, 24.3], [6.317, 7.318, 21.106], [2.747, 0.508, 24.732], [9.672, 8.097, 17.363], [9.929, 10.474, 16.418], [3.059, 9.809, 20.494], [2.749, 7.194, 23.208], [9.744, 3.312, 24.675], [1.141, 4.88, 20.415], [10.024, 3.264, 17.059], [8.738, 10.228, 18.036], [1.076, 8.928, 20.337], [9.75, 8.564, 24.685], [7.802, 8.713, 20.632], [9.732, 7.999, 20.869], [7.067, 10.191, 16.691], [7.998, 6.079, 22.916], [9.746, 1.942, 23.203], [2.687, 7.225, 20.926], [9.749, 7.195, 23.21], [2.749, 5.752, 24.729], [9.872, 2.079, 21.055], [8.266, 3.882, 19.545], [1.478, 7.874, 18.676], [8.369, 10.538, 20.097], [2.748, 3.312, 24.667], [0.993, 3.352, 22.717], [9.748, 0.507, 24.736], [2.747, 1.941, 23.198], [7.997, 3.352, 22.714], [8.925, 2.483, 13.231], [9.747, 5.752, 24.729], [0.999, 6.076, 22.915], [1.218, 7.832, 15.58], [0.998, 8.602, 22.728], [7.997, 2.07, 20.264], [0.997, 9.858, 24.31], [6.248, 7.194, 23.208], [6.246, 3.31, 24.668], [1.106, 2.973, 20.606], [6.174, 1.963, 21.07], [8.368, 5.949, 17.69], [4.499, 6.077, 22.911], [2.747, 8.564, 24.682], [5.061, 1.236, 18.591], [1.034, 5.149, 17.687], [7.26, 5.273, 20.468], [2.271, 10.145, 15.306], [7.44, 8.575, 18.629], [1.995, 3.881, 14.717], [5.086, 5.996, 18.242], [6.052, 5.296, 19.116], [7.976, 1.691, 18.161], [3.479, 10.284, 16.214], [1.596, 5.384, 14.77], [0.929, 3.651, 17.416], [7.276, 1.667, 14.912], [1.427, 2.797, 18.578], [0.209, 3.602, 11.59], [8.865, 6.988, 16.701], [7.814, 2.945, 14.278], [6.699, 3.597, 13.406], [4.288, 1.06, 15.953], [3.698, 5.342, 18.348], [8.383, 0.109, 15.23], [4.83, 7.54, 18.728], [3.272, 3.618, 14.083], [1.937, 3.352, 16.227]]}, "run_times": ["melt and quench of 2 cells with the learned potential PET-MAD, 64 runs (168 atoms): 2,181 to 4,657 s each on 4 vCPUs (AMD EPYC, Intel Xeon).", "r²SCAN relaxation, 128 runs (168 atoms): 106 to 568 s each on 16 vCPUs (AMD EPYC, Intel Xeon).", "HSE06 single point, 4 runs (168 atoms): 390 to 736 s each on 16 vCPUs (AMD EPYC, Intel Xeon)."]}